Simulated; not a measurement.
{"formula": "ScPO4", "space_group": "Cmcm", "property": "Bader charges", "method": {"name": "r²SCAN, with Bader's analysis of the density", "program": "our DFT code", "known_error": "In our tests on over 100 crystals, our DFT code's and VASP's mean charges of an element differed by 0.01 e in the median, and by about 0.3 e at most, in perchlorates, where our DFT code's match a calculation with all the electrons."}, "notes": ["A Bader charge is not an oxidation state: in a salt it's usually smaller, and in an alloy it also counts how the atoms share the space.", "Our own script averages the atoms' charges, and gives any maximum of the density on a bond between two like atoms of a non-metal or metalloid to those atoms.", "The remaining notes are on the crystal's structure and ground state.", "The gap in r²SCAN is typically 20 to 30% too narrow, by our tests."], "structure": {"cell": {"a": 5.293, "b": 8, "c": 6.678}, "sites": [["Sc", "4a", 0, 0, 0], ["P", "4c", 0, 0.3526, 0.25], ["O", "8f", 0, 0.2487, 0.0604], ["O", "8g", 0.241, 0.4661, 0.25]], "relaxed_in": "r²SCAN", "starting_structure": "a calculated one from the Open Quantum Materials Database"}, "values": {"mean_charges_e": {"Sc": 2.21, "P": 3.89, "O": -1.52}, "mean_basin_volumes_Å3": {"Sc": 8.6, "P": 2.8, "O": 14.8}}, "ground_state": {"method": "r²SCAN", "program": "our DFT code", "energy_above_hull_meV_per_atom": 61, "magnetic_order": "none"}, "notes_on_the_results": {"notes": ["The remaining notes are on the crystal's structure and ground state.", "The crystal lies 61 meV per atom above another structure of this formula, a measured one (COD 9001949) in space group I4_1/amd."]}, "run_times": {"this_property": ["Our DFT code, r²SCAN single point with Bader charges (12 atoms, 320 k-points): 19 s on 4 vCPUs (AMD EPYC)."]}}